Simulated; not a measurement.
{"formula": "CuZrTiSe4", "space_group": "Imma", "property": "barrier to an atom's migration", "of": {"atom": "Cu", "mechanism": "interstitial", "path": "the easiest"}, "method": {"name": "r²SCAN in a supercell, on paths from nudged elastic bands in the learned potential PET-OMat", "program": "The DFT code, with UPET 0.3.1 and ASE 3.30 for the paths", "known_error": ""}, "notes": ["The barrier is the least energy, above the lowest form of one isolated interstitial, at which the hops that were found join into an endless path. The energy to make the interstitial, its binding to other defects, and zero-point motion are left out.", "The potential's own figures and the hops' lengths come from structures that the learned potential PET-OMat relaxed and DFT didn't. The potential was trained on PBE.", "The limiting hop is that of DFT's path, and needn't be the one that sets the potential's own barrier.", "PET-OMat takes no spins as input, and learned mostly from parallel ones.", "The search follows a limited number of forms and hops, and can miss a lower path.", "Fixed settings of the search for hops, unless a run says otherwise: BFGS relaxes the defect's forms to 0.015 eV/Å or for 150 steps, whichever comes first. Each hop is first relaxed halfway along, in up to 5 of the roomiest ways past the atoms in between. Only hops that may bear on a barrier, and a few more, get a band, by one of those ways. Another way gets one only if its middle lies below that band's top, so a lower way can be missed. A band starts with 5 to 9 images between its ends, and has springs of 1 eV/Å² and the improved tangent. FIRE moves it to 0.3 eV/Å or for 25 steps, and then, with its top image climbing and looser limits for the others, to 0.04 eV/Å or for 80 steps. A band that passes a resting place is split there. A top image that hasn't settled is then moved on its own, by BFGS. A hop is given up if its ends relax to other places, if over 0.12 eV/Å is left on its top image, or if an atom jumps over 2.2 Å between images. In a larger cell BFGS relaxes each form and saddle to 0.01 eV/Å or for 110 steps, with a saddle kept from moving along its unstable mode, or along its band if none is found. It counts as lost there if its fastest atom's distance to one of its 4 nearest neighbours changes by over 0.3 Å. Any band still running 120 minutes into the search is stopped, and so is any relaxation at 180 minutes.", "Fixed settings of the denser bands in PET-OMat: up to 12 hops that still have no saddle, and may decide the easiest path or the barrier that was asked for, get such bands from two starts, and keep the lower. Those have 7 to 35 images between their ends, whatever number the run has set, and springs of 5 eV/Å². FIRE moves them whole for up to 250 steps, and only then do their top images climb, by BFGS. They are given up 220 minutes into the search, and in this potential the search's other two limits on time are 180 minutes longer than usual.", "Fixed settings of DFT's correction of a hop: it takes up to 10 quasi-Newton steps, which start from the potential's force constants and move no atom over 0.2 Å. They end once the next is predicted to change the energy by under 0.02 eV, or 0.06 after the last that is allowed, and that change is added. A saddle whose first forces reach 0.15 eV/Å (rms) is also tested by a step off it, if any step is left.", "The remaining notes are on the crystal's structure and ground state.", "Without a U, r²SCAN can turn an insulating sulfide or selenide with moments into a metal, as r²SCAN did GaV₄S₈ in our tests, though most such metals had no gap in HSE06 either.", "r²SCAN can give a metal moments that are too large, or that the real one lacks, and can choose the wrong order."], "caution": "Some of these results are doubtful; see the notes after them.", "structure": {"cell": {"a": 7.563, "b": 7.647, "c": 10.735}, "sites": [["Cu", "4e", 0, 0.25, 0.6301], ["Zr", "4a", 0, 0, 0], ["Ti", "4c", 0.25, 0.25, 0.25], ["Se", "8h", 0, 0.0125, 0.2507], ["Se", "8i", 0.25, 0.25, 0.4941]], "relaxed_in": "r²SCAN", "starting_structure": "a calculated one from the Alexandria database"}, "values": {"barrier_eV": 0.2, "path_crosses_the_crystal": "along b", "hops_calculated_in_DFT": [{"between": "form B and form A", "length_Å": 2.7, "saddle_above_the_lowest_form_eV": 0.16}, {"between": "form B and form B", "length_Å": 2.75, "direction": "in the bc plane", "saddle_above_the_lowest_form_eV": 0.2}, {"between": "form B and form C", "length_Å": 2.72, "saddle_above_the_lowest_form_eV": 0.24}, {"between": "form B and form B", "length_Å": 2.67, "direction": "in the ac plane", "saddle_above_the_lowest_form_eV": 0.31}], "energy_above_the_lowest_form_eV": {"form B": 0.0, "form A": 0.07, "form C": 0.16}, "neighbours_of_the_moving_atom": {"at_the_limiting_saddle": "3 Se at 2.35 to 2.72 Å, 1 more Se at 2.80 Å and 1 Zr at 3.10 Å", "nearest_other_atom_there": "Cu at 2.50 Å", "nearest_Se_there_had_they_not_moved": "2.23 to 2.75 Å"}, "by_the_learned_potential_alone": {"barrier_without_size_correction_eV": 0.35, "energies_along_the_limiting_hop_without_size_correction_eV": [0.04, 0.13, 0.24, 0.32, 0.37, 0.3, 0.22, 0.13, 0.04], "limiting_hop_bows_by_Å": 0.9}}, "ground_state": {"method": "r²SCAN", "program": "dft", "energy_above_hull_meV_per_atom": 30, "magnetic_order": "ferromagnetic"}, "notes_on_the_results": {"notes": ["The supercell has 56 atoms and repeats every 10.8 Å, with the crystal's lattice held. The interstitial is neutral, since the crystal comes out as a metal. If the real one has a gap, its interstitial may be charged, and have another barrier.", "As the potential relaxes it in this supercell, without DFT, the interstitial can rest in several forms. Form A is at (0.50, 0.25, 0.65), with 4 Se at 2.39 to 2.52 Å, 2 Zr at 2.71 Å and 1 Cu at 2.45 Å. Form B, which is 0.04 eV higher, is at (0.23, 0.02, 0.63), with 4 Se at 2.36 to 2.47 Å, 1 Ti at 2.63 Å, 1 Zr at 2.71 Å and 1 Cu at 2.51 Å. Form C, which is 0.09 eV higher, is at (0.50, 0.25, 0.10), with 4 Se at 2.35 to 2.43 Å, 2 Ti at 2.63 Å and 1 Cu at 2.58 Å.", "The potential's figures are counted from its own lowest form, which it puts 0.04 eV below the one that is lowest in r²SCAN.", "The barrier isn't corrected for the strain between the defect and its periodic copies, which is often worth 0.1 eV. The potential's correction, from a cell of 280 atoms (20.1 Å), wasn't applied, since the potential misses r²SCAN's energy for a form or saddle here by over 0.2 eV. The potential's own barrier is about the same in both cells, at 0.35 and 0.32 eV.", "The supercell's net moment is 8.5 μB with the interstitial at rest, and 8.5 at the saddle. Each was started from one pattern of spins, and other states of the spins or orbitals, which weren't searched, could shift the barrier.", "On the potential's interstitial and saddle, r²SCAN found forces of 0.08 eV/Å (rms). Relaxing them in r²SCAN moved atoms by up to 0.13 Å. That took 3 steps for the interstitial and 4 steps for the saddle.", "Of 14 candidate hops, the potential has a finished band for 8. The search dropped 4 of the 14 beforehand, for lying over about 5 eV halfway or for sliding to another resting place. With no correction for the cell's size, it has the limiting hop's top at 0.37 eV. The lowest hops that this calculation left to the potential are one from form B to form A, in which 2 atoms move, but not in step, by 2.44 and 2.40 Å, with its top at 0.66 eV; one from form B to form B, in which 2 atoms move, but not in step, by 2.44 and 2.44 Å, at 0.73 eV; another from form B to form B, in which 2 atoms move, but not in step, by 2.44 and 2.44 Å, at 0.74 eV. Those with no finished band include one from form B to form B, in which 2 atoms move, by 2.44 and 2.44 Å, whose roughly relaxed middle lies at 1.01 eV.", "Joining hops into one network in all three directions takes 0.31 eV, by a calculation that rests partly on structures which only the potential relaxed.", "In the supercell the potential has 0.35 eV for the saddle that limits its own easiest path, and on the same structures, with no atom moved, a second potential, MACE-MPA-0, has 0.23 eV."]}, "run_times": {"this_property": ["The learned potential PET-OMat, relaxations and nudged elastic bands for an interstitial's hops, then single points of the smaller cell in MACE-MPA-0 (57 atoms, at least 8 paths, minima and saddles relaxed again with 281 atoms): 8.6 min on 16 vCPUs (AMD EPYC).", "The learned potential PET-OMat, finite-difference Hessian to precondition DFT's steps, 7 runs (57 atoms): 28 to 31 s each on 4 vCPUs (Intel Xeon), summing to 3.4 min.", "r²SCAN single point, 24 runs (57 atoms, 4×4×4 k-mesh, spin-polarised): 2.8 to 15 min each on 16 vCPUs, summing to 2.6 h.", "Together these used 45 vCPU-hours."]}}